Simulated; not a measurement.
{"formula": "Bi2Mo2O9", "space_group": "P2_1/c", "property": "relaxed structure and ground state", "method": {"name": "r²SCAN+rVV10", "program": "dft", "spin_orbit_shift_from": {"band gap": "r²SCAN+rVV10+SOC", "formation energy": "r²SCAN+rVV10+SOC"}, "in_general": "The crystal is relaxed with density functional theory in a plane-wave PAW code, using r²SCAN+rVV10, with spin. That is r²SCAN, a meta-GGA functional, with the nonlocal rVV10 term for dispersion forces. DFT starts from a learned potential's guess (PET-MAD or PET-OMat) where that lies near the starting structure, and from the starting structure too where the guess goes far. A few collinear magnetic orders are tried wherever a moment survives, and the relaxation keeps the starting symmetry unless such an order lowers it. All this is at 0 K, for perfectly ordered crystals, without zero-point energy, spin–orbit coupling or a Hubbard U.", "caveats": ["The edges weren't searched for, so the gap with spin–orbit coupling may be narrower."]}, "values": {"volume_Å3_per_atom": 14.52, "density_g_per_cm3": 6.63, "formation_energy_eV_per_atom": -1.892, "cohesive_energy_eV_per_atom": 5.18, "band_gap_eV": 2.9, "least_direct_gap_eV": 2.93, "formation_energy_with_spin_orbit_eV_per_atom": -1.813, "band_gap_with_spin_orbit_eV": 2.69, "magnetic_order": "none"}, "structure": {"cell": {"a": 11.796, "b": 10.762, "c": 16.722, "beta": 134.66}, "sites": [["Bi", "4e", 0.0041, 0.1228, 0.2447], ["Bi", "4e", 0.3385, 0.6236, 0.2529], ["Bi", "4e", 0.3462, 0.6228, 0.6023], ["Bi", "4e", 0.3541, 0.1213, 0.5995], ["Mo", "4e", 0.0032, 0.626, 0.92], ["Mo", "4e", 0.0042, 0.6279, 0.5867], ["Mo", "4e", 0.3291, 0.6222, 0.9175], ["Mo", "4e", 0.3373, 0.1326, 0.9195], ["O", "4e", 0.0862, 0.2425, 0.6829], ["O", "4e", 0.0859, 0.507, 0.9008], ["O", "4e", 0.0968, 0.008, 0.9082], ["O", "4e", 0.0977, 0.7424, 0.6947], ["O", "4e", 0.1408, 0.2073, 0.0397], ["O", "4e", 0.1494, 0.0524, 0.599], ["O", "4e", 0.1545, 0.5619, 0.5996], ["O", "4e", 0.1666, 0.6902, 0.0569], ["O", "4e", 0.208, 0.5119, 0.8076], ["O", "4e", 0.2162, 0.2532, 0.9005], ["O", "4e", 0.217, 0.7421, 0.9092], ["O", "4e", 0.2219, 0.0131, 0.8182], ["O", "4e", 0.4337, 0.5439, 0.0449], ["O", "4e", 0.4453, 0.0628, 0.0545], ["O", "4e", 0.4545, 0.6959, 0.9065], ["O", "4e", 0.4573, 0.1902, 0.9019], ["O", "4e", 0.4693, 0.7376, 0.7524], ["O", "4e", 0.4737, 0.0065, 0.7485]], "relaxed_in": "r²SCAN+rVV10", "starting_structure": "a measured one from the Crystallography Open Database", "before_relaxation": {"space_group": "P2_1/c", "cell": {"a": 11.899, "b": 10.813, "c": 16.86, "beta": 134.76}, "sites": [["Bi", "4e", 0.0027, 0.1232, 0.2441], ["Bi", "4e", 0.3408, 0.6228, 0.253], ["Bi", "4e", 0.345, 0.6229, 0.6033], ["Bi", "4e", 0.3566, 0.1209, 0.6002], ["Mo", "4e", 0.0053, 0.625, 0.9216], ["Mo", "4e", 0.0079, 0.6272, 0.5893], ["Mo", "4e", 0.3301, 0.623, 0.9173], ["Mo", "4e", 0.3365, 0.1321, 0.9209], ["O", "4e", 0.075, 0.241, 0.674], ["O", "4e", 0.079, 0.505, 0.899], ["O", "4e", 0.091, 0.006, 0.907], ["O", "4e", 0.098, 0.74, 0.694], ["O", "4e", 0.137, 0.2, 0.038], ["O", "4e", 0.143, 0.056, 0.595], ["O", "4e", 0.158, 0.563, 0.605], ["O", "4e", 0.168, 0.687, 0.056], ["O", "4e", 0.211, 0.512, 0.808], ["O", "4e", 0.214, 0.249, 0.899], ["O", "4e", 0.22, 0.743, 0.909], ["O", "4e", 0.227, 0.011, 0.823], ["O", "4e", 0.432, 0.546, 0.044], ["O", "4e", 0.436, 0.066, 0.053], ["O", "4e", 0.449, 0.692, 0.903], ["O", "4e", 0.453, 0.187, 0.903], ["O", "4e", 0.467, 0.739, 0.752], ["O", "4e", 0.472, 0.007, 0.745]]}}, "measured": ["The calculation began from the structure of COD 1529758 (Chen and Sleight, Journal of Solid State Chemistry, 1986)."], "notes_on_the_results": {"notes": ["Relaxed Bi₂Mo₂O₉: space group P2_1/c, 104 atoms in the primitive cell, 14.52 Å³ per atom, 6.63 g/cm³", "Neighbours: Bi1 has 8 O at 2.33 to 2.53 Å [BiO₈ square antiprism]. Bi2 and Bi3 have 8 O at 2.15 to 2.82 Å. Bi4 has 8 O (2 at 2.19 and 6 at 2.46 to 2.86 Å, the nearest two 72° apart). Mo1, Mo2, Mo3 and Mo4 have 4 O at 1.74 to 1.80 Å [MoO₄ tetrahedron, angles 105 to 116°]. O1, O7, O9, O13 and O16 have 1 Mo at 1.75 to 1.78 Å and 1 Bi at 2.33 to 2.48 Å (Mo–O–Bi 132 to 142°). O2, O3, O10, O11 and O14 have 1 Mo at 1.77 to 1.80 Å and 2 Bi (1 at 2.38 to 2.48 and 1 at 2.70 to 2.86 Å). O4, O6, O8, O12 and O15 have 1 Mo at 1.77 to 1.80 Å and 2 Bi at 2.45 to 2.71 Å. O5 has 1 Mo at 1.74 Å and 1 Bi at 2.68 Å (Mo–O–Bi 131°). O17 and O18 have 3 Bi at 2.15 to 2.20 Å. The shortest Bi–Bi distance is 3.55 Å, Bi–Mo 3.78 Å and Mo–Mo 3.84 Å.", "Formation energy: −1.892 eV per atom, from rhombohedral Bi (space group R-3m), bcc Mo (space group Im-3m) and O₂ molecules.", "Magnetism: no moments survive from a start with parallel spins.", "Band gap (r²SCAN+rVV10): 2.90 eV, indirect, from the zone-boundary point k = (0.5, 0, 0) to a point near k = (0.16, 0, −0.01). At their nearest, the two edges' k-points lie 0.25 Å⁻¹ apart. The least direct gap is 2.93 eV, at a point near k = (0.11, 0, 0.22). Here k is in the reciprocal axes of the conventional cell.", "Band gap in r²SCAN+rVV10, with spin–orbit coupling: 2.69 eV, against 2.90 eV without it. The edges weren't searched for, so the gap with it may be narrower. With it the least direct gap is 2.73 eV.", "In r²SCAN+rVV10 the coupling raises the formation energy by 0.079 eV per atom, to −1.813."]}, "run_times": {"this_calculation": ["The learned potential PET-MAD, first guess at the structure, which DFT may not use (104 atoms): 50 s on 4 vCPUs (AMD EPYC).", "r²SCAN+rVV10 single point, 3 runs (104 atoms): from 28 s (4 k-points) to 2.1 min (36 k-points) on 16 vCPUs, summing to 3.3 min.", "r²SCAN+rVV10 relaxation (104 atoms, 8 k-points, 7 steps): 72 s on 16 vCPUs (AMD EPYC).", "r²SCAN+rVV10 single point with band energies, 3 runs (104 atoms, 8 k-points): from 41 s (bands at 10 k-points) to 1.7 min (bands at 45 k-points) on 16 vCPUs (AMD EPYC), summing to 3.9 min.", "r²SCAN+rVV10+SOC single point with band energies (104 atoms, 4 k-points, bands at 15 k-points): 5.1 min on 16 vCPUs (AMD EPYC).", "Together these used 3.7 vCPU-hours."]}}